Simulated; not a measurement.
{"formula": "BaGa2O4", "space_group": "P6_322", "property": "Raman spectrum", "method": {"name": "harmonic modes at Γ, from force constants, Born charges and Raman tensors by perturbation theory in r²SCAN, with Placzek's formula for a powder's areas at 532 nm and 300 K, off resonance", "program": "The DFT code, with our own scripts for the modes, their symmetries and their areas", "known_error": "In our tests on 40 insulators, half of 110 measured Raman lines were met within 1.4%, and nine in ten within 7%; none of those crystals had an imaginary mode at Γ."}, "notes": ["Strongest means of largest area. Widths aren't calculated, and a narrow line may stand taller.", "A mode whose frequency is imaginary or zero has no Raman strength.", "Only a few kinds of bond are examined in naming a mode's motion, so it may also stretch others.", "A negative frequency is an imaginary one.", "Stability away from Γ wasn't calculated.", "The remaining notes are on the crystal's structure and ground state.", "The gap in r²SCAN is typically 20 to 30% too narrow, by our tests."], "caution": "Some of these results are doubtful; see the notes after them.", "values": {"lines_allowed_by_symmetry": 15, "strongest_line_cm-1": null, "strongest_line_percent_of_area": null, "strongest_line_efficiency_1e-9_per_cm_per_sr": null, "total_efficiency_1e-9_per_cm_per_sr": null, "lines": [{"frequency_cm-1": -78, "symmetry": "E1", "area_percent_of_strongest": null, "kinetic_energy_and_motion": "O 95%"}, {"frequency_cm-1": 43, "symmetry": "E2", "area_percent_of_strongest": null, "kinetic_energy_and_motion": "O 59%, Ga 38%"}, {"frequency_cm-1": 74, "symmetry": "E2", "area_percent_of_strongest": null, "kinetic_energy_and_motion": "Ba 96%"}, {"frequency_cm-1": 108, "symmetry": "E1", "area_percent_of_strongest": null, "kinetic_energy_and_motion": "Ba 55%, Ga 26%, O 19%"}, {"frequency_cm-1": 133, "symmetry": "E2", "area_percent_of_strongest": null, "kinetic_energy_and_motion": "O 62%, Ga 37%"}, {"frequency_cm-1": 217, "symmetry": "E2", "area_percent_of_strongest": null, "kinetic_energy_and_motion": "O 87%"}, {"frequency_cm-1": 253, "symmetry": "E1", "area_percent_of_strongest": null, "kinetic_energy_and_motion": "Ga 79%, O 21%"}, {"frequency_cm-1": 266, "symmetry": "E2", "area_percent_of_strongest": null, "kinetic_energy_and_motion": "Ga 68%, O 32%"}, {"frequency_cm-1": 271, "symmetry": "E1", "area_percent_of_strongest": null, "kinetic_energy_and_motion": "O 88%"}, {"frequency_cm-1": 300, "symmetry": "A1", "area_percent_of_strongest": null, "kinetic_energy_and_motion": "Ga 94%"}, {"frequency_cm-1": 465, "symmetry": "A1", "area_percent_of_strongest": null, "kinetic_energy_and_motion": "O 94%"}, {"frequency_cm-1": 487, "symmetry": "E1", "area_percent_of_strongest": null, "kinetic_energy_and_motion": "O 68%, Ga 32%; stretches Ga–O"}, {"frequency_cm-1": 492, "symmetry": "E2", "area_percent_of_strongest": null, "kinetic_energy_and_motion": "O 69%, Ga 31%; stretches Ga–O"}, {"frequency_cm-1": 704, "symmetry": "E1", "area_percent_of_strongest": null, "kinetic_energy_and_motion": "O 89%; stretches Ga–O"}, {"frequency_cm-1": 705, "symmetry": "E2", "area_percent_of_strongest": null, "kinetic_energy_and_motion": "O 89%; stretches Ga–O"}], "optical_modes_by_where_symmetry_allows_them": {"Raman": "2A1 + 7E2", "infrared": "4A2", "Raman and infrared": "6E1", "neither Raman nor infrared": "4B1 + 3B2"}, "mean_electronic_permittivity": 3.21}, "structure": {"cell": {"a": 5.311, "c": 9.127}, "sites": [["Ba", "2b", 0, 0, 0.25], ["Ga", "4f", "1/3", "2/3", 0.0502], ["O", "2c", "1/3", "2/3", 0.25], ["O", "6g", 0.3314, 0, 0]], "relaxed_in": "r²SCAN", "starting_structure": "a calculated one from the Open Quantum Materials Database"}, "ground_state": {"method": "r²SCAN", "program": "dft", "energy_above_hull_meV_per_atom": 29, "magnetic_order": "none"}, "notes_on_the_results": {"notes": ["Its lines under 50 cm⁻¹ aren't counted among the strongest, in the shares or in the efficiencies. They lie close to the laser's own line, and their areas go nearly as the inverse square of an unsure frequency. As calculated, and in percent of the strongest line above 50 cm⁻¹, the area is 137 at 43 cm⁻¹.", "By the unsettled areas, the line of largest area above 50 cm⁻¹, at 465 cm⁻¹ and of symmetry A1, has an efficiency of 103 × 10⁻⁹ per cm and steradian, and 45% of the area of all the transverse lines above 50 cm⁻¹. Together, they have 230 × 10⁻⁹ per cm and steradian.", "No strongest line or area counts as a value, since the structure is unstable as calculated.", "In the vibration at 465 cm⁻¹, with the largest move of an atom taken as 0.1 Å, the first-order changes of length include −0.01 to +0.05 Å for Ga–O (1.82 to 1.83 Å long) and −0.06 to 0.00 Å for Ba–O (2.88 to 3.07 Å long, and changing most at 2.88).", "For the three strongest lines above 50 cm⁻¹ by the unsettled areas, the sites with at least 15% of the kinetic energy are: O2 (94%) in the A1 line at 465 cm⁻¹; O1 (55%) and Ga (37%) in the E2 line at 133 cm⁻¹; Ga (94%) in the A1 line at 300 cm⁻¹. An element's sites are numbered in the structure's order.", "An imaginary frequency means that in r²SCAN the crystal would distort along that vibration. Moving the atoms along the vibration at 78i cm⁻¹ would lower the space group to C2, or further, depending on how its components are combined.", "Polar modes are given at their transverse frequencies, with only the Raman area that is scattered within about 15 cm⁻¹ of those. Their longitudinal and oblique waves scatter at other frequencies, up to 881 cm⁻¹, and are left out of the lines, the total and the shares.", "The remaining notes are on the crystal's structure and ground state.", "The crystal lies 29 meV per atom above another structure of this formula, one built by analogy with a form of BaFe₂O₄, in space group Cmc2_1."]}, "run_times": {"this_property": ["r²SCAN DFPT Γ-point phonons, permittivity and Born charges with their ground state (14 atoms, 75 k-points, further k-points of its own for the field's response): 34 s on 16 vCPUs (AMD EPYC).", "r²SCAN DFPT Raman tensors and χ⁽²⁾ with their ground state (14 atoms, 18 k-points, 75-point k-mesh for the density and further k-points of its own for the field's response): 43 s on 16 vCPUs (AMD EPYC).", "Together these used 21 vCPU-minutes."]}}